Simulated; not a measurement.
{"formula": "Hg3BrF", "space_group": "Imm2", "property": "Bader charges", "method": {"name": "r²SCAN+rVV10, with Bader's analysis of the density", "program": "our DFT code", "known_error": "In our tests on over 100 crystals, our DFT code's and VASP's mean charges of an element differed by 0.01 e in the median, and by about 0.3 e at most, in perchlorates, where our DFT code's match a calculation with all the electrons."}, "notes": ["Sites are numbered by element in the order of the structure's list, and are given only where an element's atoms differ by 0.05 e or more.", "A Bader charge is not an oxidation state: in a salt it's usually smaller, and in an alloy it also counts how the atoms share the space.", "Our own script averages the atoms' charges, and gives any maximum of the density on a bond between two like atoms of a non-metal or metalloid to those atoms.", "The values leave out spin–orbit coupling."], "caution": "The crystal's structure or ground state is in some doubt; see the notes after the results.", "structure": {"cell": {"a": 3.991, "b": 8.835, "c": 7.551}, "sites": [["Hg", "2a", 0, 0, 0], ["Hg", "4d", 0, 0.2887, 0.08], ["Br", "2a", 0, 0, 0.439], ["F", "2b", 0, 0.5, 0.2747]], "relaxed_in": "r²SCAN+rVV10", "starting_structure": "a calculated one from the Alexandria database"}, "values": {"mean_charges_e": {"Hg": 0.41, "Br": -0.49, "F": -0.73}, "charges_of_unlike_sites_e": {"Hg1": 0.45, "Hg2": 0.38}, "mean_basin_volumes_Å3": {"Hg": 29.4, "Br": 31.0, "F": 13.9}}, "ground_state": {"method": "r²SCAN+rVV10", "program": "our DFT code", "energy_above_hull_meV_per_atom": 103, "magnetic_order": "none"}, "notes_on_the_results": {"notes": ["The remaining notes are on the crystal's structure and ground state.", "The crystal's relaxation moved far from the starting structure.", "The crystal's strongest bonds, judged by their lengths, formed chains before its relaxation, and now form a three-dimensional network.", "At its size, the gap in r²SCAN+rVV10 is typically 20 to 40% too narrow, by our tests, and can be under half the real one."]}, "run_times": {"this_property": ["Our DFT code, r²SCAN+rVV10 single point with Bader charges (5 atoms, 320 k-points): 16 s on 4 vCPUs (Intel Xeon)."]}}